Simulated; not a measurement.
{"formula": "CsNaPdH2", "space_group": "I4mm", "property": "relaxed structure and formation energy", "method": {"name": "r²SCAN", "program": "dft", "known_error": "On compounds other than oxides and halides in our tests, it missed measured formation enthalpies by 0.06 eV per atom and volumes by 1.6% on average. Its competing phases and elements may have used any of our builds. Put on one zero, their energies agreed within 0.13 meV per atom in nine of ten, but about one magnetic run in fifty ended in another state."}, "notes": ["A learned potential took the relaxation's first steps, and DFT finished it. No distortion of lower symmetry was looked for, except any that an order of spins or orbitals brings, so the crystal may be unstable against one.", "The hull is built from a list of measured and predicted phases of these elements, in the same method. Most of those were relaxed by a learned potential and then loosely by DFT, which in a few left the potential's cell as it was.", "In our tests the cohesive energies of 22 transition metals missed by 0.4 eV per atom on average, and a compound carries its elements' errors in proportion.", "The formation energy leaves out zero-point energy, which matters with so much hydrogen.", "A label such as H1 counts that element's sites, in the structure's order.", "The formation energy is relative to bcc Cs, bcc Na, fcc Pd (ferromagnetic in r²SCAN, unlike the real metal; the moments lower that metal by about 10 meV per Pd atom) and H₂ molecules.", "Our list of phases has no other structure of this formula, so none was compared."], "caution": "Some of these results are doubtful; see the notes after them.", "values": {"formation_energy_eV_per_atom": -0.236, "energy_above_hull_meV_per_atom": 81, "cohesive_energy_eV_per_atom": 2.34, "band_gap_eV": 0.62, "gap_is_direct": false, "least_direct_gap_eV": 1.17, "density_g_per_cm3": 3.9, "volume_Å3_per_atom": 22.5, "magnetic_order": "none", "dimensions_of_bonding": 3, "is_polar": true, "nearest_neighbours_Å": {"Pd–H": 1.66, "Na–H": 2.87, "Cs–H": 2.92}, "neighbours": {"Cs": "5 H (4 at 2.92 and 1 at 3.03 Å) [CsH₅ square pyramid]", "Na": "4 H at 2.87 Å [NaH₄, all to one side, with angles of 87 and 153°]", "Pd": "2 H at 1.66 and 1.68 Å (180° apart)", "H1": "1 Pd at 1.68 Å and 4 Cs at 2.92 Å", "H2": "1 Pd at 1.66 Å, 4 Na at 2.87 Å and 1 Cs at 3.03 Å"}, "shortest_distances_of_other_pairs_Å": {"Na–Pd": 2.96, "Cs–Na": 3.55, "Cs–Pd": 3.78, "Cs–Cs": 3.94, "Na–Na": 3.94, "Pd–Pd": 3.94}, "lowest_mixture_of_other_formulas": [{"formula": "Cs2PdH2", "space_group": "Pnma", "share_of_atoms": 0.5, "formation_energy_eV_per_atom": -0.313, "structure_is_from": "our own calculations"}, {"formula": "Na2PdH2", "space_group": "I4/mmm", "share_of_atoms": 0.5, "formation_energy_eV_per_atom": -0.32, "structure_is_from": "the Materials Project"}], "energy_above_that_mixture_meV_per_atom": 81}, "structure": {"cell": {"a": 3.94, "c": 14.491}, "sites": [["Cs", "2a", 0, 0, 0], ["Na", "2a", 0, 0, 0.2448], ["Pd", "2a", 0, 0, 0.6762], ["H", "2a", 0, 0, 0.56], ["H", "2a", 0, 0, 0.7909]], "relaxed_in": "r²SCAN", "before_relaxation": {"source": "a calculated one from the Open Quantum Materials Database", "space_group": "I4mm", "cell": {"a": 3.934, "c": 14.138}, "sites": [["Cs", "2a", 0, 0, 0], ["Na", "2a", 0, 0, 0.2495], ["Pd", "2a", 0, 0, 0.6762], ["H", "2a", 0, 0, 0.5561], ["H", "2a", 0, 0, 0.7953]]}}, "notes_on_the_results": {"notes": ["With a gap as narrow as this crystal's, r²SCAN can put the wrong valley lowest, as it does in Ge.", "Through its 4 H, Na shares edges with 4 Na, and corners with 4 Na (Na–H–Na 153°). That count leaves out Cs and Pd.", "No moments survive from a start with parallel spins.", "The band gap is indirect, from the zone-boundary point k = (0.5, 0.5, 0) to a point near k = (0.49, 0, 0.03). The least direct gap lies at a point near k = (0.5, 0, 0.04). Here k is in the reciprocal axes of the conventional cell.", "At its size, the gap in r²SCAN is typically 20 to 40% too narrow, by our tests, and can be under half the real one."]}, "run_times": {"relaxation_and_ground_state": ["The learned potential PET-MAD, first guess at the structure, which DFT may not use (5 atoms): 14 s on 4 vCPUs (AMD EPYC).", "r²SCAN single point, 3 runs (5 atoms): from 10 s (400 k-points) to 25 s (72 k-points, spin-polarised) on 4 vCPUs (Intel Xeon), summing to 47 s.", "r²SCAN relaxation (5 atoms, 243 k-points, 5 steps): 14 s on 4 vCPUs (Intel Xeon).", "r²SCAN single point with band energies, 3 runs (5 atoms, 243 k-points): from 10 s (bands at 36 k-points) to 18 s (bands at 128 k-points) on 4 vCPUs (Intel Xeon), summing to 44 s.", "Together these used 7.9 vCPU-minutes."]}}